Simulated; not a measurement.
{"film": "amorphous In–Ga–Zn oxide (In:Ga:Zn = 2:1:3)", "defect": "one added H", "series": "Added H atoms in amorphous In–Ga–Zn oxide (In:Ga:Zn = 2:1:3), from site to site", "method": "Plane-wave PAW DFT in our DFT code, at the one k-point (¼, ¼, ¼) and at the film's own fixed lattice. r²SCAN found the structures, with the middle of a smooth cutoff at 330 eV in the searches and then at 540 eV. HSE06, DD-PBE0 and HISS are single points at those structures, at 510 eV. DD-PBE0 has 1/ε∞ = 0.26 of exact exchange, by the film's calculated ε∞, and HISS is a double range-separated hybrid. An even number of electrons was relaxed without spin, and then tested for a lower magnetic state in r²SCAN, but in the hybrids only at saddles with a narrow gap. \"HSE06, relaxed\" is no single point, but has each structure converged again in HSE06. At each charge DFT relaxed starting structures about the site, and for a full shell that stayed there a learned potential proposed more. The lowest form at the site was taken, which needn't be the lowest in the cell. Where hops were searched, it then settled, step by step, into any lower minimum that it reaches with its electrons kept, either over less than 0.2 eV or, if that minimum is no hop away, by a way no higher than its lowest hop. Values are for the settled form unless they say otherwise. H was searched throughout one sphere, of radius 3.5 Å about an O, so its forms lie at different places. At +1 it's a hydroxyl. At −1 it was searched as H⁻ on metal, and separately as a hydroxyl beside two electrons that metals trap within 4.2 Å of the H, and a level takes the lower of those in each method unless it says otherwise. That second search mostly began by drawing two metals together as the O between them made way. It had no learned potential, hops or settling, so how fast its form arises is unknown, and charge 0 wasn't started from it. A formation energy has the Fermi level at the conduction edge, counts O from ½O₂ and H from ½H₂ at rest, and has Kumagai and Oba's correction for a charge's images. A level (q/q′) is the Fermi level at which those charges tie. Levels are counted from the same method's conduction edge in the perfect cell, with its atoms at rest, so a negative one is in the gap and a positive one in the band. That edge is at Γ, from a 2×2×2 mesh. Electrons that spread over more than a quarter of the atoms are the band's, and give no value. Atoms' shares and charges, lengths and harmonic wavenumbers are r²SCAN's. A free energy adds the ideal gas and three modes for each atom that comes or goes, and no other change in the film's vibrations or edges. To see whether the glass itself had relaxed, each full shell's form was undone, with any missing O put back in the best of up to 25 holes. A form one hop away wasn't, and may include such a gain. It's the end of one of the lowest few hops, and others may end lower. In, Ga and Zn count as bonded to O within 2.65, 2.35 and 2.5 Å, and to H within 2.45, 2.2 and 2.25. A bond to O is broken or made if it passes that by 0.15 Å on both sides. Coordinates are in Å from the O, the vacant site, the H or the middle of two H.", "film's_making": "The film is modelled by 7 cubic, periodic and stoichiometric cells of 162 atoms, with no surface and no hydrogen of their own. A learned potential cooled each from a melt, at 10 K/ps from 1,900 to 700 K, at no pressure. 3 more of this film's cells were dropped for beginning to crystallise. r²SCAN relaxed the cells to zero pressure, though a cube keeps a shear stress of about 1 GPa, and aged them: it put a vacancy (neutral, and +2) or a proton at each O, or a hydride beside each metal atom, relaxed, undid that and relaxed again, and kept any form that was over 0.04 eV lower with no O–O or metal–metal bond. A wider search can still find lower ones. A sputtered or ALD film isn't made so, and its structure may differ.", "known_errors": "At 34 sites r²SCAN's search was repeated with twice the effort and another seed. Of their 60 forms, 49 kept their energy within 0.05 eV. Seven came out lower, by up to 0.4 eV (about 30% of r²SCAN's gap), and four higher, by up to 0.75. Forms in five compositions were relaxed again in cells eight times as large, in r²SCAN at the lower cutoff and with no new search. Some bare vacancies then gave their electrons to the band, and fell by 0.4 to 1.5 eV (30% of r²SCAN's gap or more), so the small cell can hold forms that a film wouldn't. They were all three neutral ones whose filled level lay within 0.3 eV of the conduction edge, three of 13 from there to 0.7, and seven of nine at +1 within 0.6, but none of 13 deeper forms. With electrons kept at the defect, 39 levels moved by 0.05 eV (root mean square; 4% of that gap), and 81 formation energies by 0.06, but 20 others, in which more than five atoms move over 0.5 Å, by 0.18 (15%). At the same structures, 16 r²SCAN levels differed in VASP by 0.04 eV, and 40 formation energies by 0.07 (root mean squares; 3 and 5% of the gap). From each method's conduction edge, 29 levels lay on average 0.57 eV higher in r²SCAN than in the RPA with G₀W₀'s edge, and 0.40 higher in HSE06 (19 and 14% of G₀W₀'s gap). DD-PBE0's and HISS's differed from the RPA's by 2 and 5% of it (root mean squares), though their gaps are 17% wider. Those tests were made before the hydroxyl was searched at −1. With about twice the starts its energy stayed within 0.05 eV at 17 of 24 sites, fell at six, by up to 0.3 eV (about 25% of r²SCAN's gap), and rose at one, by 0.4. A site then also starts from the whole cell's other minima, which lowered about one in eight, by a median of 0.3 eV and up to 1.2. Others may be missed by as much. In cells eight times as large, 20 forms with two electrons trapped beside one H were relaxed again too. Five of the nine whose filled level lay over r²SCAN's conduction edge or within 0.3 eV of it gave them to the band, but none of 11 deeper ones. With their electrons kept, their levels moved by 0.05 eV (root mean square; 3% of r²SCAN's gap). With the hydroxyl, 13 r²SCAN levels differed in VASP by 0.02 eV (2% of the gap), and 11 lay on average 0.57 eV over the RPA's, HSE06's 0.36 over, DD-PBE0's 0.04 under and HISS's 0.06 over (19, 12, 1 and 2% of G₀W₀'s gap). The correction for images puts its whole charge at the H, which by a model of two point charges lowers its level by about 0.02 eV.", "lab_check": "We found no measured thermodynamic level or formation energy of this defect in an amorphous film, so those and their trends with composition are unchecked. r²SCAN and HSE06 make H a shallow donor in crystalline ZnO, In₂O₃ and β-Ga₂O₃, as H or muonium is observed to be, while DD-PBE0 and HISS put its (+1/−1) level 0.3 eV under β-Ga₂O₃'s conduction edge. In dense amorphous InGaZnO₄ each method makes the lowest H⁺ stabler than the lowest H⁻ up to the conduction edge, in all eight cells, and in HSE06 no neutral atom was stable at any of 58 sites, as measured carriers and muons imply. A hydroxyl beside two trapped electrons, which was searched after that check, is stabler than the cell's lowest H⁺ at the edge in one of them in DD-PBE0 and HISS, and in none in r²SCAN or HSE06. With no bar set, H⁻'s filled level there (at the 50 or so sites where it stood out from the valence band) was on average 27% shallower in HSE06 than a measured state that grows with H but may be OH's, and 3 to 6% deeper in HISS and DD-PBE0. Five of hydrogen's harmonic wavenumbers in crystalline ZnO and In₂O₃ were 5.3% from measured ones in r²SCAN (root mean square, with the stretches' anharmonicity taken out), which just misses our bar of 5%. HSE06's gap of amorphous InGaZnO₄ is 21% under measured ones, and DD-PBE0's and HISS's are 8 to 9% over.", "cell": {"atoms": "In24 Ga12 Zn36 O90", "side_Å": 12.76, "film's_density_g/cm³": 6.06}, "site": "cell 7, site 72, an O that was chosen at random, apart from its cell's others", "cell's_gap_eV": {"r²SCAN": 1.11, "HSE06": 2.24, "DD-PBE0": 3.03, "HISS": 3.15, "HSE06, relaxed": 2.29}, "calculated_static_permittivity_in_the_correction": 14.4, "charges": [{"charge": "+1", "starting_structures": "59, of which 9 went to another place or bonding", "hydrogen_is": "a hydroxyl", "hydrogen": [{"nearest_O_Å": 1.012, "next_O_Å": 1.62, "between_those_O_Å": 2.58, "nearest_O's_metals": "Ga at 1.91 Å (4 O), Zn at 2.23 Å (5 O), In at 2.30 Å (6 O)", "Bader_charge_e": 0.63}], "from_the_chosen_site_Å": 3.39, "film's_change": {"furthest_move": "Zn by 0.39 Å", "bonds_broken": "1 Zn–O", "bonds_made": "1 Zn–O"}, "atoms_within_3.5_Å_xyz": "H 0.00 0.00 0.00; O -0.63 -0.67 -0.43; O 1.09 0.57 1.05; Ga 0.33 -2.22 0.14; Zn -2.09 -0.19 1.18; Zn 2.60 0.08 -0.20; O -2.01 1.61 0.51; O 1.93 -1.83 -0.63; Ga 0.77 0.20 2.79; In -0.88 -0.58 -2.71; In -1.30 2.29 -1.36; Zn 1.41 2.49 1.03; O 0.66 2.89 -0.79; O -0.95 -0.47 2.93; O 2.65 0.67 -2.00; O 0.06 -3.01 1.76; O -0.09 1.47 -3.16", "H's_wavenumbers_cm⁻¹": [2838, 1188, 1070], "formation_energy_eV": {"r²SCAN": -0.82, "HSE06": -0.6, "DD-PBE0": -0.26, "HISS": -0.21, "HSE06, relaxed": -0.56}, "of_which_the_images'_correction_in_r²SCAN_eV": 0.11, "to_add_for_a_free_energy_eV": {"for its H, against 0.05 bar of H₂": {"100 °C": 0.43, "250 °C": 0.56}}}, {"charge": "0", "searched_without": "any start from the hydroxyl beside trapped electrons, which with one electron may be a form too, and the lowest", "starting_structures": "2, of which 2 gave electrons to the conduction band", "no_form": "r²SCAN found none here, and the hybrids weren't tried."}, {"charge": "−1", "searched_as": "H⁻ on metal", "starting_structures": "45, of which 8 went to another place or bonding and 9 gave electrons to the conduction band", "hydrogen_is": "H on metal", "hydrogen": [{"nearest_O_Å": 2.412, "its_metals": "Ga at 1.65 Å (4 O), In at 1.93 Å (5 O)", "Bader_charge_e": -0.47}], "from_the_chosen_site_Å": 2.78, "film's_change": {"furthest_move": "O by 0.82 Å", "move_over_0.5_Å": "1 O and 1 Zn", "bonds_broken": "1 In–O and 1 Zn–O", "bonds_made": "1 In–O and 2 Zn–O"}, "atoms_within_3.5_Å_xyz": "H 0.00 0.00 0.00; Ga -1.07 1.08 0.64; In 1.87 -0.39 0.29; O -0.88 -0.20 2.24; O -1.21 1.74 -1.16; O 1.85 0.26 -1.74; Zn 0.20 1.14 -2.47; O 1.26 -2.40 -0.42; O -2.14 -1.85 -0.52; O 2.21 1.52 1.12; Zn -0.56 -2.91 0.02; O -0.36 -0.75 -2.95; O -2.97 0.68 0.63; Ga -2.00 -1.10 -2.18; Zn 1.30 -1.69 -2.35; O 2.03 -1.07 2.22; O -0.83 2.58 1.71; In -2.54 -1.36 1.60; Zn 0.37 -1.78 2.92", "H's_wavenumbers_cm⁻¹": [1712, 934, 743], "highest_filled_Kohn–Sham_level_with_over_8%_on_H,_where_near_or_over_the_valence_edge_eV": {"r²SCAN": -0.96, "HSE06": -1.87, "DD-PBE0": -2.65, "HISS": -2.68, "HSE06, relaxed": -1.88}, "formation_energy_eV": {"r²SCAN": 1.7, "HSE06": 1.51, "DD-PBE0": 1.15, "HISS": 1.11, "HSE06, relaxed": 1.46}, "of_which_the_images'_correction_in_r²SCAN_eV": 0.1, "a_lower_form_one_hop_away": {"hop": "H moves among the metals", "barrier_in_r²SCAN_eV": 0.77, "formation_energy_eV": {"r²SCAN": 1.03, "HSE06": 0.99, "DD-PBE0": 0.65, "HISS": 0.71, "HSE06, relaxed": 0.96}}, "to_add_for_a_free_energy_eV": {"for its H, against 0.05 bar of H₂": {"100 °C": 0.33}}}, {"charge": "−1", "searched_as": "a hydroxyl beside two trapped electrons", "starting_structures": "96, of which 57 gave electrons to the conduction band, 7 trapped their charge elsewhere in the film and 7 went to another place or bonding", "hydrogen_is": "a hydroxyl", "hydrogen": [{"nearest_O_Å": 1.01, "next_O_Å": 1.49, "between_those_O_Å": 2.49, "nearest_O's_metals": "Zn at 2.00 Å (4 O), In at 2.16 Å (6 O), In at 2.29 Å (5 O)", "Bader_charge_e": 0.63}], "trapped_electrons": {"of_the_highest_filled_level": "In with 5 O has 21% (and gains 0.68 e), Zn with 3 O has 16% (and gains 0.35 e)", "closest_of_those_metals": "In–Zn at 2.61 Å, against 3.29 in the perfect film"}, "from_the_chosen_site_Å": 2.9, "film's_change": {"furthest_move": "O by 1.23 Å", "move_over_0.5_Å": "1 O", "bonds_broken": "1 In–O and 1 Zn–O"}, "atoms_within_3.5_Å_xyz": "H 0.00 0.00 0.00; O -1.00 -0.13 0.02; O 1.46 0.13 -0.26; Zn -1.53 -0.88 -1.76; Zn 1.35 0.59 -2.11; Zn 1.81 1.81 0.61; Ga 2.30 -1.45 0.11; In -2.11 1.72 -0.13; In -1.83 -0.61 2.10; O 0.12 -0.80 -2.76; O 0.23 2.87 0.01; O 0.08 -1.32 2.71; O -1.64 1.72 1.95; O -2.42 0.87 -2.06; O 1.35 -2.97 0.53; O 1.45 1.76 2.56; O 0.19 2.15 -2.75", "H's_wavenumbers_cm⁻¹": [2794, 1102, 1079], "trapped_electrons'_Kohn–Sham_level_eV": {"r²SCAN": 0.0, "HSE06": -0.54, "DD-PBE0": -1.25, "HISS": -0.98, "HSE06, relaxed": -0.73}, "formation_energy_eV": {"r²SCAN": 0.77, "HSE06": 0.56, "DD-PBE0": 0.22, "HISS": 0.31, "HSE06, relaxed": 0.52}, "of_which_the_images'_correction_in_r²SCAN_eV": 0.07, "to_add_for_a_free_energy_eV": {"for its H, against 0.05 bar of H₂": {"100 °C": 0.43}}, "relaxed_at_+1,_in_r²SCAN_at_the_lower_cutoff": {"over_the_form_given_at_+1_eV": 0.23, "film's_furthest_atom_from_its_first_place_Å": 0.72}}], "level_(+1/−1)_from_the_conduction_edge_eV": {"r²SCAN": 0.79, "HSE06": 0.58, "DD-PBE0": 0.24, "HISS": 0.26, "HSE06, relaxed": 0.54}, "that_level_with_each_form_at_−1_eV": {"searched as H⁻ on metal": {"r²SCAN": 1.26, "HSE06": 1.05, "DD-PBE0": 0.71, "HISS": 0.66, "HSE06, relaxed": 1.01}, "searched as a hydroxyl beside two trapped electrons": {"r²SCAN": 0.79, "HSE06": 0.58, "DD-PBE0": 0.24, "HISS": 0.26, "HSE06, relaxed": 0.54}}, "that_level_with_the_lower_forms_one_hop_away_eV": {"r²SCAN": 0.79, "HSE06": 0.58, "DD-PBE0": 0.24, "HISS": 0.26, "HSE06, relaxed": 0.54}, "stable_charge_at_the_conduction_edge,_before_any_hop": {"r²SCAN": "+1", "HSE06": "+1", "DD-PBE0": "+1", "HISS": "+1", "HSE06, relaxed": "+1"}, "those_methods_agree_on_it": true, "notes": ["In the second form at −1, in r²SCAN, the highest filled level lies over the conduction edge or within 0.3 eV of it, so in a larger cell the band may take its electrons."], "note_on_the_runs": "A run of rough relaxations has up to four, with the time of all and the steps of the longest.", "run_times": ["rough r²SCAN relaxations of a search, in our DFT code, 57 runs (162 to 163 atoms): 81 to 2,573 s each on 4 vCPUs (AMD EPYC, Intel Xeon).", "relaxations with a learned potential, and not DFT, 2 runs (163 atoms): 6 s each on one shared H100.", "r²SCAN relaxation and single point, in our DFT code, 3 runs (163 atoms): 150 to 469 s each on 8 vCPUs (AMD EPYC, Intel Xeon).", "single points in HSE06, DD-PBE0, HISS, with the search for lower states, in our DFT code, 4 runs (162 to 163 atoms): 39 to 45 s each on one H100.", "HSE06 relaxation and single point, in our DFT code, 3 runs (163 atoms): 24 to 37 s each on one H100.", "r²SCAN force constants by finite differences, in our DFT code, 3 runs (163 atoms): 217 to 715 s each on 8 vCPUs (AMD EPYC, Intel Xeon).", "the molecule H₂ in each method, in our DFT code (2 atoms): 46 s on one H200.", "rough r²SCAN relaxations of a search, in our DFT code (162 atoms): 7 s on one H200.", "r²SCAN relaxation and single point, in our DFT code (162 atoms): 12 s on one H200.", "HSE06 relaxation and single point, in our DFT code (162 atoms): 19 s on one H200.", "single points in r²SCAN, HSE06, DD-PBE0, HISS, with the search for lower states, in our DFT code (162 atoms): 110 s on one H200.", "single points in HSE06, with the search for lower states, in our DFT code (162 atoms): 32 s on one H200."]}